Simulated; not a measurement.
{"series": "on several surfaces: first Mg(EtCp)₂ binds at X–H and loses EtCp as EtCpH; and in this step the grafted group loses EtCp as EtCpH to another X–H", "what_changes": "the surface", "about": "These values are gathered from the members' own records, and the series may have further members that aren't given here. A pair of members is compared in the methods that have both. The methods disagree on it if two put it in opposite orders, each by more than any stated margin, and it's otherwise too close to tell if one is within that margin. Signs are counted likewise. A percentage is null where the mean size is within the margin. Agreement between methods doesn't show that they're right.", "quantities": [{"quantity": "the largest rise on the whole way from the reactants to the products, any desorption included, in eV", "methods_and_checks": [{"for": ["amorphous SiO₂ with 4.1 OH per nm²"], "about": "Plane-wave PAW DFT on slabs in VASP 6.6.1, with no zero-point terms. A learned potential proposed the structures, r²SCAN+rVV10 converged them, and any other method is a single point on those. This sort of step missed our check against measurements. Against 4 measured apparent activation energies, of silanes with silica's OH and of water with Al–CH₃, with zero-point terms added, r²SCAN+rVV10 was off by 0.27 eV on average (31% of their mean size), and too low in 2. On the same structures the error was 0.26 eV (30%) in HSE06-D3(BJ), 0.28 eV (33%) in rev-vdW-DF2, 0.48 eV (56%) in RPBE. Of 5 differences over 0.3 eV between those cases, r²SCAN+rVV10 had the right sign in 3, and was off by 0.45 eV (55%) on average. One reference was measured in supercritical CO₂, and one is our slope through two measured rates. No barrier of a metal precursor, or on a nitride, was checked. As a rough test of energies, one molecule's ligand exchanges in r²SCAN+rVV10 released this share of a whole cycle's measured heat, which includes the film's condensation: 72% for Al₂O₃. These checks, and any counts of repeated searches, are from calculations in our DFT code, another code. On our DFT code's structures for 81 cases, VASP's barriers and energies differed from that code's by a mean 0.016 eV in r²SCAN+rVV10 (1.4% of their mean size), by 0.009 eV or less in HSE06-D3(BJ) and RPBE (under 1%), and by 0.031 eV in rev-vdW-DF2 (3%). In the 38 quickest of 64 cases that were repeated whole, r²SCAN+rVV10's values differed by a median 0.013 eV (1%). But three of those searches ended with another path or site, and had values up to fourfold, or 1.5 eV, apart. RPBE has no dispersion term, so can put a state that dispersion binds, as it does a large adsorbed molecule, far too high. The methods' agreement is therefore also counted without it. A value “on a cluster” is a hybrid's on the slab, corrected to the named method on a cluster that is cut from it, and so isn't independent of that hybrid's."}, {"for": ["hydroxylated MgO(111), with 13.1 bridging OH per nm²"], "about": "Plane-wave PAW DFT on slabs in VASP 6.6.1, with no zero-point terms. A learned potential proposed the structures, r²SCAN+rVV10 converged them, and any other method is a single point on those. This sort of step missed our check against measurements. Against 4 measured apparent activation energies, of silanes with silica's OH and of water with Al–CH₃, with zero-point terms added, r²SCAN+rVV10 was off by 0.27 eV on average (31% of their mean size), and too low in 2. On the same structures the error was 0.26 eV (30%) in HSE06-D3(BJ), 0.28 eV (33%) in rev-vdW-DF2, 0.48 eV (56%) in RPBE. Of 5 differences over 0.3 eV between those cases, r²SCAN+rVV10 had the right sign in 3, and was off by 0.45 eV (55%) on average. One reference was measured in supercritical CO₂, and one is our slope through two measured rates. No barrier of a metal precursor, or on a nitride, was checked. As a rough test of energies, one molecule's ligand exchanges in r²SCAN+rVV10 released this share of a whole cycle's measured heat, which includes the film's condensation: 72% for Al₂O₃. These checks, and any counts of repeated searches, are from calculations in our DFT code, another code. On our DFT code's structures for 81 cases, VASP's barriers and energies differed from that code's by a mean 0.016 eV in r²SCAN+rVV10 (1.4% of their mean size), by 0.009 eV or less in HSE06-D3(BJ) and RPBE (under 1%), and by 0.031 eV in rev-vdW-DF2 (3%). In the 38 quickest of 64 cases that were repeated whole, r²SCAN+rVV10's values differed by a median 0.013 eV (1%). But three of those searches ended with another path or site, and had values up to fourfold, or 1.5 eV, apart. RPBE has no dispersion term, so can put a state that dispersion binds, as it does a large adsorbed molecule, far too high. The methods' agreement is therefore also counted without it."}], "members": [{"member": "amorphous SiO₂ with 4.1 OH per nm²", "note": "Its own record lists a doubt. Its first exchange was kept to paired silanols, and so may be at another site than that exchange's own record has. Its largest rise ends at a product far above its lowest. It lies at whichever site of one amorphous patch its own search chose, so a difference from another member can be that of their sites.", "r²SCAN+rVV10": 2.18, "HSE06-D3(BJ)": 2.24, "rev-vdW-DF2": 1.96, "RPBE": 0.98, "ωB97M-V on a cluster": 2.14}, {"member": "hydroxylated MgO(111), with 13.1 bridging OH per nm²", "note": "No saddle was found.", "r²SCAN+rVV10": 2.81, "HSE06-D3(BJ)": 2.96, "rev-vdW-DF2": 2.49, "RPBE": 1.63}], "agreement": {"margin": 0.03, "all methods but RPBE and ωB97M-V on a cluster": {"on_each_member's_sign": {"agree": 2, "disagree": 0}, "on_each_pair's_order": {"agree": 1, "disagree": 0}}, "all methods": {"on_each_member's_sign": {"agree": 2, "disagree": 0}, "on_each_pair's_order": {"agree": 1, "disagree": 0}}, "HSE06-D3(BJ) against r²SCAN+rVV10": {"on_each_member's_sign": {"agree": 2, "disagree": 0}, "on_each_pair's_order": {"agree": 1, "disagree": 0}, "mean_difference": 0.105, "mean_absolute_difference_as_percent_of_the_mean_size": 4.2, "mean_absolute_difference_in_changes_between_members_as_percent_of_their_mean_size": 14.3}, "rev-vdW-DF2 against r²SCAN+rVV10": {"on_each_member's_sign": {"agree": 2, "disagree": 0}, "on_each_pair's_order": {"agree": 1, "disagree": 0}, "mean_difference": -0.27, "mean_absolute_difference_as_percent_of_the_mean_size": 10.8, "mean_absolute_difference_in_changes_between_members_as_percent_of_their_mean_size": 15.9}, "RPBE against r²SCAN+rVV10": {"on_each_member's_sign": {"agree": 2, "disagree": 0}, "on_each_pair's_order": {"agree": 1, "disagree": 0}, "mean_difference": -1.19, "mean_absolute_difference_as_percent_of_the_mean_size": 47.7, "mean_absolute_difference_in_changes_between_members_as_percent_of_their_mean_size": 3.2}}}, {"quantity": "the reaction energy, in eV", "methods_and_checks": [{"for": ["amorphous SiO₂ with 4.1 OH per nm²"], "about": "Plane-wave PAW DFT on slabs in VASP 6.6.1, with no zero-point terms. A learned potential proposed the structures, r²SCAN+rVV10 converged them, and any other method is a single point on those. This sort of step missed our check against measurements. Against 4 measured apparent activation energies, of silanes with silica's OH and of water with Al–CH₃, with zero-point terms added, r²SCAN+rVV10 was off by 0.27 eV on average (31% of their mean size), and too low in 2. On the same structures the error was 0.26 eV (30%) in HSE06-D3(BJ), 0.28 eV (33%) in rev-vdW-DF2, 0.48 eV (56%) in RPBE. Of 5 differences over 0.3 eV between those cases, r²SCAN+rVV10 had the right sign in 3, and was off by 0.45 eV (55%) on average. One reference was measured in supercritical CO₂, and one is our slope through two measured rates. No barrier of a metal precursor, or on a nitride, was checked. As a rough test of energies, one molecule's ligand exchanges in r²SCAN+rVV10 released this share of a whole cycle's measured heat, which includes the film's condensation: 72% for Al₂O₃. These checks, and any counts of repeated searches, are from calculations in our DFT code, another code. On our DFT code's structures for 81 cases, VASP's barriers and energies differed from that code's by a mean 0.016 eV in r²SCAN+rVV10 (1.4% of their mean size), by 0.009 eV or less in HSE06-D3(BJ) and RPBE (under 1%), and by 0.031 eV in rev-vdW-DF2 (3%). In the 38 quickest of 64 cases that were repeated whole, r²SCAN+rVV10's values differed by a median 0.013 eV (1%). But three of those searches ended with another path or site, and had values up to fourfold, or 1.5 eV, apart. RPBE has no dispersion term, so can put a state that dispersion binds, as it does a large adsorbed molecule, far too high. The methods' agreement is therefore also counted without it. A value “on a cluster” is a hybrid's on the slab, corrected to the named method on a cluster that is cut from it, and so isn't independent of that hybrid's."}, {"for": ["hydroxylated MgO(111), with 13.1 bridging OH per nm²"], "about": "Plane-wave PAW DFT on slabs in VASP 6.6.1, with no zero-point terms. A learned potential proposed the structures, r²SCAN+rVV10 converged them, and any other method is a single point on those. This sort of step missed our check against measurements. Against 4 measured apparent activation energies, of silanes with silica's OH and of water with Al–CH₃, with zero-point terms added, r²SCAN+rVV10 was off by 0.27 eV on average (31% of their mean size), and too low in 2. On the same structures the error was 0.26 eV (30%) in HSE06-D3(BJ), 0.28 eV (33%) in rev-vdW-DF2, 0.48 eV (56%) in RPBE. Of 5 differences over 0.3 eV between those cases, r²SCAN+rVV10 had the right sign in 3, and was off by 0.45 eV (55%) on average. One reference was measured in supercritical CO₂, and one is our slope through two measured rates. No barrier of a metal precursor, or on a nitride, was checked. As a rough test of energies, one molecule's ligand exchanges in r²SCAN+rVV10 released this share of a whole cycle's measured heat, which includes the film's condensation: 72% for Al₂O₃. These checks, and any counts of repeated searches, are from calculations in our DFT code, another code. On our DFT code's structures for 81 cases, VASP's barriers and energies differed from that code's by a mean 0.016 eV in r²SCAN+rVV10 (1.4% of their mean size), by 0.009 eV or less in HSE06-D3(BJ) and RPBE (under 1%), and by 0.031 eV in rev-vdW-DF2 (3%). In the 38 quickest of 64 cases that were repeated whole, r²SCAN+rVV10's values differed by a median 0.013 eV (1%). But three of those searches ended with another path or site, and had values up to fourfold, or 1.5 eV, apart. RPBE has no dispersion term, so can put a state that dispersion binds, as it does a large adsorbed molecule, far too high. The methods' agreement is therefore also counted without it."}], "members": [{"member": "amorphous SiO₂ with 4.1 OH per nm²", "note": "Its own record lists a doubt. Its first exchange was kept to paired silanols, and so may be at another site than that exchange's own record has. Its largest rise ends at a product far above its lowest. It lies at whichever site of one amorphous patch its own search chose, so a difference from another member can be that of their sites.", "r²SCAN+rVV10": 0.91, "HSE06-D3(BJ)": 1.01, "rev-vdW-DF2": 0.78, "RPBE": -0.12}, {"member": "hydroxylated MgO(111), with 13.1 bridging OH per nm²", "r²SCAN+rVV10": 2.81, "HSE06-D3(BJ)": 2.96, "rev-vdW-DF2": 2.49, "RPBE": 1.63}], "agreement": {"margin": 0.03, "all methods but RPBE": {"on_each_member's_sign": {"agree": 2, "disagree": 0}, "on_each_pair's_order": {"agree": 1, "disagree": 0}}, "all methods": {"on_each_member's_sign": {"agree": 1, "disagree": 1}, "on_each_pair's_order": {"agree": 1, "disagree": 0}}, "HSE06-D3(BJ) against r²SCAN+rVV10": {"on_each_member's_sign": {"agree": 2, "disagree": 0}, "on_each_pair's_order": {"agree": 1, "disagree": 0}, "mean_difference": 0.125, "mean_absolute_difference_as_percent_of_the_mean_size": 6.7, "mean_absolute_difference_in_changes_between_members_as_percent_of_their_mean_size": 2.6}, "rev-vdW-DF2 against r²SCAN+rVV10": {"on_each_member's_sign": {"agree": 2, "disagree": 0}, "on_each_pair's_order": {"agree": 1, "disagree": 0}, "mean_difference": -0.225, "mean_absolute_difference_as_percent_of_the_mean_size": 12.1, "mean_absolute_difference_in_changes_between_members_as_percent_of_their_mean_size": 10.0}, "RPBE against r²SCAN+rVV10": {"on_each_member's_sign": {"agree": 1, "disagree": 1}, "on_each_pair's_order": {"agree": 1, "disagree": 0}, "mean_difference": -1.1, "mean_absolute_difference_as_percent_of_the_mean_size": 59.4, "mean_absolute_difference_in_changes_between_members_as_percent_of_their_mean_size": 7.9}}}]}